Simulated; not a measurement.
{"formula": "TlCdBr2F", "space_group": "P2_1/m", "property": "orbital make-up of the electronic states", "method": {"name": "r²SCAN+rVV10, with Löwdin's projections of the states", "program": "our DFT code", "known_error": "In our tests on 61 crystals, our DFT code and VASP agreed within 0.05 eV on a centre and 1 point on a share nine times in ten, but another choice of orbitals often changes a share by 10 to 60% of itself, and typically moves a centre by 0.1 eV, or by 0.3 for an early metal's d and 0.7 for a metal's p."}, "notes": ["Our DFT code projects the states on free atoms' orbitals, made orthogonal by Löwdin's method, and our own script averages over energy, so counts and shares are approximate.", "A shell's centre is the mean energy of the middle 80% of its filled states, over all its element's atoms, and its marks are the means around their 10% and 90% points. Its count includes its share of the bonds, so a formally empty shell has one too.", "What a shell has below the lowest energy that is counted, as in the 2s bands of N, O and F, is left out, so its count can be short.", "In our tests against measurement (in arXiv:1505.05245 and arXiv:2007.11150), r²SCAN put the d states of Zn and Cd 1.6 to 3.2 eV too high.", "Energies are from the valence-band top, and states are counted down to −12 eV, or −17 for Tl 6s and Cd 4d. A shell may have gaps between its marks, so its centre is a mean and needn't be a level. Weight in a distant band can pull a mark far out, and the centre too.", "The shares of the highest filled and the lowest empty state are means over any states that are degenerate with them. Those within 0.3 eV can differ, since a flatter band nearby can outweigh that state.", "These states are calculated without spin–orbit coupling, which would split Br 4p and Tl 6p.", "The remaining notes are on the crystal's structure and ground state.", "Without spin–orbit coupling, the gap in r²SCAN+rVV10 of a halide of Tl or Pb is typically about 10% too narrow.", "With spin–orbit coupling a gap in r²SCAN+rVV10 is usually too narrow, so it needn't be nearer the real one than the gap without."], "caution": "Some of these results are doubtful; see the notes after them.", "structure": {"cell": {"a": 7.942, "b": 4.042, "c": 9.785, "beta": 121.53}, "sites": [["Tl", "2e", 0.2697, 0.25, 0.1497], ["Cd", "2e", 0.0429, 0.25, 0.6903], ["Br", "2e", 0.2231, 0.25, 0.5034], ["Br", "2e", 0.712, 0.25, 0.1298], ["F", "2e", 0.9395, 0.25, 0.8597]], "relaxed_in": "r²SCAN+rVV10", "starting_structure": "a calculated one from the Alexandria database"}, "values": {"filled_shells": {"Tl 6s": {"electrons_per_atom": 1.9, "centre_eV": -2.47, "lower_mark_eV": -4.4, "upper_mark_eV": -0.2}, "Tl 6p": {"electrons_per_atom": 0.5, "centre_eV": -2.24, "lower_mark_eV": -3.9, "upper_mark_eV": -0.7}, "Cd 4d": {"electrons_per_atom": 10.0, "centre_eV": -7.04, "lower_mark_eV": -7.2, "upper_mark_eV": -6.6}, "Br 4p": {"electrons_per_atom": 5.5, "centre_eV": -1.56, "lower_mark_eV": -3.5, "upper_mark_eV": -0.3}, "F 2p": {"electrons_per_atom": 5.7, "centre_eV": -2.89, "lower_mark_eV": -4.6, "upper_mark_eV": -1.2}}, "shares_within_0.3_eV_of_the_valence_band_top_percent": {"Br 4p": 65, "Tl 6s": 21, "F 2p": 9, "Cd 4d": 2, "Tl 6p": 1, "the rest": 1}, "shares_within_0.3_eV_of_the_conduction_band_bottom_percent": {"Tl 6p": 28, "Br 4p": 15, "F 2p": 4, "Tl 6s": 1, "the rest": 53}, "shares_of_the_highest_filled_state_percent": {"Br 4p": 55, "Tl 6s": 28, "F 2p": 12, "Tl 6p": 2, "Cd 4d": 2, "the rest": 1}, "shares_of_the_lowest_empty_state_percent": {"Tl 6p": 31, "Br 4p": 11, "F 2p": 4, "the rest": 52}}, "ground_state": {"method": "r²SCAN+rVV10", "program": "our DFT code", "energy_above_hull_meV_per_atom": 50, "magnetic_order": "none"}, "notes_on_the_results": {"notes": ["The rest of the states lies in shells that aren't named, such as most elements' outer s, or in no orbital, as between the atoms. At the conduction-band bottom it is so large that the named shells are a poor description. Most metals' empty p shells aren't projected on, so their neighbours' counts and shares take in part of that weight."]}, "run_times": {"this_property": ["Our DFT code, r²SCAN+rVV10 single point with density of states (10 atoms, 72 k-points, 784-point k-mesh for the density of states): 19 s on 16 vCPUs (AMD EPYC)."]}}